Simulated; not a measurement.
{"step": "MoO2* → MoO* + O*", "covered_by": "Si*, 21 in the cell, or 16.9 a nm²", "face": "tetragonal MoSi₂(112)", "about": "Part of a network of reactions for the thermal atomic layer deposition of MoSi2 on itself. The slab was cut from the crystal at rev-vdW-DF2's lattice (a = 3.215, c = 7.867 Å), and is 8.3 Å thick, with its lowest 57% of atoms held and Si outermost. In rev-vdW-DF2 it had the lowest surface energy of 19 endings of 9 low-index faces that aren't polar, each in its smallest cell, at chemical potentials midway between those of the film's equilibria with its two neighbouring solids. In rev-vdW-DF2's tests of this slab with Cl, CO and an adatom, a finer k-mesh than the energies' moved an energy of adsorption by up to 0.02 eV (1.8%), a wider cell (where the site was the same) by 0.03 eV (2.3%), and more held layers by 0.09 eV (7.4%), where the percentages are of those energies' mean size. Its outer atoms shift off their symmetric places, in patterns that lie within 0.02 eV a cell of one another. The film is taken to be this form of the crystal, though it may grow in another, or be amorphous.", "method": "Plane-wave PAW DFT in our DFT code. rev-vdW-DF2 made the structures and vibrations, from starts that learned potentials proposed, and r²SCAN+rVV10, optB88-vdW and RPBE are single points on those structures. optB88-vdW is close kin to rev-vdW-DF2, so their agreement shows little. RPBE has no dispersion, so it binds large fragments too weakly, to the slab and to each other. A star marks what is adsorbed. Energies are electronic, with no zero-point energy unless they say so. PET-MAD ran with D3 dispersion. The slab is Mo24Si60, with its lowest 48 atoms held, in a cell of 1.24 nm² by 25 Å, with a dipole correction. Its k-mesh is 2×2 shifted for structures and 3×3 for energies, which are extrapolated from a Gaussian smearing of 0.2 eV. Each energy had a search for lower electronic states. rev-vdW-DF2's also tested for a magnet, and the other methods have spin only where it found one. In a bond or a structure the slab's atoms are marked (s) and the layer's (l), and z is from the slab's highest atom under the layer alone. Atoms count as bonded within 1.22 times the sum of their covalent radii plus 0.1 Å, and hollows of different stacking aren't told apart. Wavenumbers are with the slab held still, so by the reduced mass the stretch of a bond to one of its atoms is too low, by up to about half where that atom is much the lighter. The layer is held still too, so the stretch of a heavy atom's bond to one of its light atoms can be several times too low. The layer serves as the surface. Its atoms stay near their places in the lowest arrangement found in which all touch the slab, and none of the slab's moves by over about 1.8 Å. Each energy is taken against that layer alone. Whatever the equation names is added to the whole layer. Whether such a layer would form, or last at a process's temperature, isn't tested here. Each reactant and product is at its lowest found, in a cell of its own with the whole layer.", "the_layer_alone_in_rev-vdW-DF2": {"copies_by_their_bonds": {"Si to 1 Si": 10, "Si to 1 Mo and 2 Si": 5, "Si to 1 Mo and 3 Si": 2, "no bond to the slab": 2, "Si to 1 Mo and 1 Si": 1, "Si to 1 Mo and 4 Si": 1}, "contacts_of_bonding_length_between_copies": {"Si–Si": 33}, "it_rebuilds_the_face": "It moves atoms of the slab by up to about 1.6 Å."}, "search": "The learned potential PET-MAD began 18 scans and 40 guesses with the bonds half made, and refined the lowest. Another search began from a low pose of MoO2* that DFT had relaxed, and DFT also tried pulling that apart. DFT tried only the lowest few paths, and a lower one may exist. Moves between sites are taken to be faster than the step.", "known_errors": ["Against 15 barriers of small molecules on Ru, Rh, Ir and NiAl, derived from measurements (three are those of functionals that match molecular beams, one of them RPBE), the mean absolute error was 0.41 eV (46% of the mean size) in rev-vdW-DF2, 0.50 (55%) in r²SCAN+rVV10, 0.35 (39%) in optB88-vdW and 0.16 (18%) in RPBE. On average rev-vdW-DF2 put the 7 from the gas 0.56 eV (77%) too low, the 5 splittings on the surface 0.29 eV (31%) too low and the 3 recombinations 0.28 eV (22%) too high. In rev-vdW-DF2, 29 differences between them of over 0.2 eV (0.87 on average) were 58% off, and 86% had the right sign. So rev-vdW-DF2 missed our pass mark (0.2 eV and 25%, with differences under 50% off and 85% right in sign). RPBE met it. Trends between faces are barely tested. No measured case had a halogen, a precursor or a large ligand, or was on Mo or a silicide.", "In all 26 whole reactions that were checked against tabulated enthalpies (of metal halides, carbonyls and RuO₄), all four methods put the way from the gaseous precursor to the film too far uphill, by a mean 1.6 to 1.9 eV a molecule (47% to 57% of the mean size). Their spread doesn't show this error, and how it's shared among the steps is unknown.", "That check is of clean faces. Among spectators only two values were checked, water's binding among O on Ru and CO's barrier to burning among O on Rh (with 0.44 of a layer, against the measured 0.5), and the mean absolute error was 0.18 eV (20% of the mean size) in rev-vdW-DF2, 0.33 (37%) in r²SCAN+rVV10, 0.18 (21%) in optB88-vdW and 0.27 (30%) in RPBE. These are too few for a pass.", "A lower arrangement may exist. A fragment that is no step's reactant has seldom had such a start.", "Of 161 random states and tops on covered faces, a search twice as long from another seed found one lower by over 0.1 eV for 29 (18%), by 1.12 eV at most, and only a higher one for 25. It found one for 1 of the 2 that had none.", "In 14 random cases with no spin in the narrower cells, VASP's r²SCAN+rVV10 gave the saddles' heights over their two ends within 0.008 eV of this program's on average (1.0% of their mean size), and 0.04 eV at worst."], "outcome": "The top is a saddle that was converged on DFT's forces, with a negative curvature along its mode. DFT relaxations from its two sides gave the structures before and after it. Those could stop at 0.05 eV/Å, so either may be a shelf and no true minimum.", "top_above_the_reactants_eV": {"covered": {"rev-vdW-DF2": 0.32, "r²SCAN+rVV10": 0.42, "optB88-vdW": 0.33, "RPBE": 0.37, "range": "0.10 eV, 28% of their mean size (0.10 eV without RPBE)"}, "clean": {"rev-vdW-DF2": 1.18, "r²SCAN+rVV10": 1.35, "optB88-vdW": 1.17, "RPBE": 1.38}}, "top_above_the_products_eV": {"covered": {"rev-vdW-DF2": 0.36, "r²SCAN+rVV10": 0.55, "optB88-vdW": 0.3, "RPBE": 0.64, "range": "0.34 eV, 74% of their mean size (0.25 eV without RPBE)"}, "clean": {"rev-vdW-DF2": 0.89, "r²SCAN+rVV10": 0.94, "optB88-vdW": 0.91, "RPBE": 0.97}}, "reaction_energy_eV": {"covered": {"rev-vdW-DF2": -0.03, "r²SCAN+rVV10": -0.13, "optB88-vdW": 0.03, "RPBE": -0.26, "range": "0.29 eV, 258% of their mean size (0.16 eV without RPBE)", "signs": "too near zero to tell"}, "clean": {"rev-vdW-DF2": 0.28, "r²SCAN+rVV10": 0.42, "optB88-vdW": 0.26, "RPBE": 0.41}}, "rise_of_the_top_from_the_clean_face_eV": {"rev-vdW-DF2": -1.04, "r²SCAN+rVV10": -1.15, "optB88-vdW": -1.05, "RPBE": -0.75, "range": "0.40 eV, 40% of their mean size (0.11 eV without RPBE)", "signs": "agree"}, "rates": {"about": "By transition-state theory, at kT/h over the highest in free energy of the top and the two sides, with no tunnelling, diffusion or count of equivalent paths. Where two fragments meet, a constant is per site, and is to be multiplied by both coverages. The adsorbate's atoms vibrate harmonically on a rigid slab, with imaginary modes and those under 50 cm⁻¹ raised to that, which understates the entropy of what is loosely bound. They leave out the layer's own vibrations and the entropy of its arrangements.", "°C": [200, 300, 400], "forward": {"rev-vdW-DF2_zero_point_change_to_the_top_eV": -0.01, "rev-vdW-DF2_prefactor_over_the_top_at_300_°C_per_s": "3.6e+12", "log10_rate_constant_per_s": {"rev-vdW-DF2": [9.2, 9.8, 10.2], "r²SCAN+rVV10": [8.2, 8.9, 9.5], "optB88-vdW": [9.1, 9.8, 10.2], "RPBE": [8.6, 9.3, 9.8], "range": [1.0, 0.9, 0.7], "range_without_RPBE": [1.0, 0.9, 0.7]}}, "backward": {"rev-vdW-DF2_zero_point_change_to_the_top_eV": 0.0, "rev-vdW-DF2_prefactor_over_the_top_at_300_°C_per_s": "2.6e+12", "log10_rate_constant_per_s": {"rev-vdW-DF2": [8.7, 9.3, 9.8], "r²SCAN+rVV10": [6.6, 7.6, 8.3], "optB88-vdW": [9.3, 9.8, 10.2], "RPBE": [5.7, 6.8, 7.7], "range": [3.6, 3.0, 2.5], "range_without_RPBE": [2.7, 2.2, 1.9]}}}, "in_rev-vdW-DF2": {"apart": {"MoO2*": "Mo to 1 Mo and 8 Si; O to 2 Si; O to 1 Si", "MoO*": "Mo to 8 Si; O to 1 Si", "O*": "O to 2 Si"}, "along_the_path": {"before": {"eV_against_the_top_on_the_structures_mesh": -0.04, "parting_Mo1–O3_Å": 2.42, "bonded": "Mo to 1 Mo and 7 Si; O to 2 Si (×2)"}, "top": {"eV_against_the_top_on_the_structures_mesh": 0.0, "parting_Mo1–O3_Å": 2.71, "bonded": "Mo to 1 Mo and 7 Si; O to 2 Si (×2)"}, "after": {"eV_against_the_top_on_the_structures_mesh": -0.22, "parting_Mo1–O3_Å": 3.44, "bonded": "Mo to 1 Mo and 7 Si; O to 2 Si (×2)"}}, "at_the_top": {"bonds_to_the_slab_Å": {"Mo1–Si(s)": [2.4, 2.47], "Mo1–Si(l)": [2.42, 2.58, 2.58, 2.79, 2.96], "Mo1–Mo(s)": [3.19], "O2–Si(l)": [1.74, 1.75], "O3–Si(l)": [1.71, 1.75]}, "own_bonds_Å": {"Mo1–O2": 2.32}, "bader_charge_e": -2.79, "bader_charges_e": {"Mo1": 0.37, "O2": -1.57, "O3": -1.59}, "work_function_eV": {"the_layer_alone": 4.59, "with_it": 4.59}, "wavenumbers_cm-1": "142 169 199 214 299 424 483 580 593", "structure_Å": "Mo1 0.00 0.00 1.25; O2 1.30 -1.43 2.53; O3 -1.61 -1.96 2.22; Mo(s) -1.34 0.26 -1.64; Si(s) 0.97 -0.75 -0.90; Si(s) 0.55 1.69 -0.37; Si(l) -0.89 -2.36 0.67; Si(l) -0.71 2.59 2.00; Si(l) -2.10 1.09 0.72; Si(l) 2.75 -0.54 2.19; Si(l) 1.75 1.56 2.30; Si(l) 1.09 -2.99 1.77; Si(l) -3.28 -1.84 1.89"}}, "doubts": ["Some of these results are doubtful; see the notes after them."], "notes_on_the_results": {"doubts": ["MoO2* moves distant atoms of the slab or the layer by up to 0.54 Å, so its energy may include a change of the face itself.", "MoO* moves distant atoms of the slab or the layer by up to 0.52 Å, so its energy may include a change of the face itself.", "O* moves distant atoms of the slab or the layer by up to 0.81 Å, so its energy may include a change of the face itself.", "On a rigid slab the saddle has no imaginary mode, so its lowest one is left out of the rates.", "The top moves distant atoms of the slab or the layer by up to 0.56 Å, so its energy may include a change of the face itself.", "The top is taken against the reactant's rearranged layer too."]}, "run_times": ["a search for a fragment's layers with the learned potential PET-MAD (113 atoms): 2,237 s on 16 vCPUs (AMD EPYC).", "anneals by molecular dynamics, and relaxations with a learned potential, and not DFT (105 atoms): 147 s on one shared H100.", "relaxations with a learned potential, and not DFT (105 atoms): 1 s on one shared H100.", "rev-vdW-DF2 relaxation of a slab in our DFT code, 5 runs (105 atoms): 83 to 229 s each on 16 vCPUs (AMD EPYC, Intel Xeon).", "rev-vdW-DF2 single point on a slab in our DFT code, with a search for lower electronic states, 5 runs (105 to 108 atoms): 29 to 788 s each on 16 vCPUs (AMD EPYC, Intel Xeon).", "a search for a fragment's poses with the learned potential PET-MAD (108 atoms): 641 s on 16 vCPUs (AMD EPYC).", "a search for a step's saddles with the learned potential PET-MAD, 2 runs (108 atoms): 1,065 to 1,378 s each on 16 vCPUs (AMD EPYC).", "rev-vdW-DF2 search for a saddle and its ends in our DFT code, with the learned potential PET-MAD choosing the steps, 3 runs (108 atoms): 1,240 to 8,006 s each on 16 vCPUs (AMD EPYC, Intel Xeon).", "r²SCAN+rVV10 single point on a slab in our DFT code, with a search for lower electronic states, 3 runs (105 to 108 atoms): 116 to 246 s each on 16 vCPUs (AMD EPYC, Intel Xeon).", "optB88-vdW single point on a slab in our DFT code, with a search for lower electronic states, 3 runs (105 to 108 atoms): 30 to 125 s each on 16 vCPUs (AMD EPYC, Intel Xeon).", "RPBE single point on a slab in our DFT code, with a search for lower electronic states, 3 runs (105 to 108 atoms): 24 to 52 s each on 16 vCPUs (AMD EPYC, Intel Xeon).", "rev-vdW-DF2 force constants of an adsorbate by finite differences in our DFT code (108 atoms): 758 s on 16 vCPUs (Intel Xeon)."]}